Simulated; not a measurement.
{"formula": "RbTlNpTe3", "space_group": "P2_1/m", "property": "Bader charges", "method": {"name": "r²SCAN+rVV10, with Bader's analysis of the density", "program": "our DFT code", "known_error": "In our tests on over 100 crystals, our DFT code's and VASP's mean charges of an element differed by 0.01 e in the median, and by about 0.3 e at most, in perchlorates, where our DFT code's match a calculation with all the electrons."}, "notes": ["Sites are numbered by element in the order of the structure's list, and are given only where an element's atoms differ by 0.05 e or more.", "A Bader charge is not an oxidation state: in a salt it's usually smaller, and in an alloy it also counts how the atoms share the space.", "Our own script averages the atoms' charges, and gives any maximum of the density on a bond between two like atoms of a non-metal or metalloid to those atoms.", "Electrons between the atoms, as in an electride, count as an atom's unless the density has a maximum there.", "The values leave out spin–orbit coupling.", "The remaining notes are on the crystal's structure and ground state.", "A partly filled 5f shell has several states in r²SCAN, and a calculation can end in one that is up to 0.1 eV per atom above the lowest, with another gap and another ranking of the magnetic orders. In our tests, r²SCAN's volumes for metals with moments on uranium, plutonium or americium ran from 6% too small to 15% too large.", "The ground state's moments on neptunium are the spins alone, without the orbital moments that spin–orbit coupling brings. The real moments on neptunium, and their order, may be quite different, and in many such metals they vanish.", "DFT can miss strong correlation in the 5f bands of neptunium, so the real states at the Fermi level may be quite different.", "r²SCAN+rVV10 can give a metal moments that are too large, or that the real one lacks, and can choose the wrong order."], "caution": "The crystal's structure or ground state is in some doubt; see the notes after the results.", "structure": {"cell": {"a": 10.091, "b": 4.409, "c": 10.37, "beta": 103.43}, "sites": [["Rb", "2e", 0.1784, 0.25, 0.2162], ["Tl", "2e", 0.1187, 0.25, 0.5457], ["Np", "2e", 0.6517, 0.25, 0.1618], ["Te", "2e", 0.1296, 0.25, 0.8427], ["Te", "2e", 0.5647, 0.25, 0.8524], ["Te", "2e", 0.6722, 0.25, 0.4632]], "relaxed_in": "r²SCAN+rVV10", "starting_structure": "a calculated one from the Alexandria database"}, "values": {"mean_charges_e": {"Rb": 0.8, "Tl": 0.25, "Np": 1.66, "Te": -0.9}, "charges_of_unlike_sites_e": {"Te1": -1.02, "Te2": -1.02, "Te3": -0.66}, "mean_basin_volumes_Å3": {"Rb": 29.6, "Tl": 29.9, "Np": 23.1, "Te": 47.3}}, "ground_state": {"method": "r²SCAN+rVV10", "program": "our DFT code", "energy_above_hull_meV_per_atom": 76, "magnetic_order": "antiferromagnetic", "kind_of_order_is_decided_in_this_method": false}, "notes_on_the_results": {"notes": ["The remaining notes are on the crystal's structure and ground state.", "The magnetic order is undecided, since the lowest states are too close to rank with confidence.", "Spin–orbit coupling takes the ground state's density of states at the Fermi level from 0.25 to 0.44 per eV per atom."]}, "run_times": {"this_property": ["Our DFT code, r²SCAN+rVV10 single point with Bader charges (24 atoms, 96 k-points, spin-polarised): 20 min on 32 vCPUs (Intel Xeon)."]}}